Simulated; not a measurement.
{"formula": "PtS", "space_group": "P4_2/mmc", "property": "Bader charges", "method": {"name": "r²SCAN, with Bader's analysis of the density", "program": "our DFT code", "known_error": "In our tests on over 100 crystals, our DFT code's and VASP's mean charges of an element differed by 0.01 e in the median, and by about 0.3 e at most, in perchlorates, where our DFT code's match a calculation with all the electrons."}, "notes": ["A Bader charge is not an oxidation state: in a salt it's usually smaller, and in an alloy it also counts how the atoms share the space.", "Our own script averages the atoms' charges, and gives any maximum of the density on a bond between two like atoms of a non-metal or metalloid to those atoms.", "The values leave out spin–orbit coupling."], "caution": "The crystal's structure or ground state is in some doubt; see the notes after the results.", "structure": {"cell": {"a": 3.495, "c": 6.112}, "sites": [["Pt", "2c", 0, 0.5, 0], ["S", "2e", 0, 0, 0.25]], "relaxed_in": "r²SCAN", "starting_structure": "a measured one from the Crystallography Open Database"}, "values": {"mean_charges_e": {"Pt": 0.31, "S": -0.31}, "mean_basin_volumes_Å3": {"Pt": 20.5, "S": 16.8}}, "ground_state": {"method": "r²SCAN", "program": "our DFT code", "energy_above_hull_meV_per_atom": 0, "magnetic_order": "none"}, "notes_on_the_results": {"notes": ["The remaining notes are on the crystal's structure and ground state.", "Learned potentials relaxed some other structures of this formula and put them higher, and DFT didn't calculate them, so one may still be lower.", "At its size, the gap in r²SCAN is typically 20 to 40% too narrow, by our tests, and can be under half the real one."]}, "run_times": {"this_property": ["Our DFT code, r²SCAN single point with Bader charges (4 atoms, 486 k-points): 6 s on 4 vCPUs (Intel Xeon)."]}}